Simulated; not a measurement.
{"property": "binding energies and charge levels of a defect pair", "host": "silicon", "formula": "Si", "space_group": "Fd-3m", "defect": "Se on a site of Si next to Te on a site of Si", "symbol": "Se_Si–Te_Si", "method": "The defects' values and the gaps are calculated by DFT, and not measured. The main ones are the hybrid HSE06's, with r²SCAN's beside them where those were obtained. The program is the DFT code, a plane-wave PAW code, at 420 eV, with one mean-value k-point in each supercell. In every functional the cell is held at r²SCAN's lattice, and the host's sites and the distances between them are r²SCAN's. At each charge r²SCAN relaxed many starts in the small cell (sites, bonds made or broken, spins and random moves), and the best of those in the main cell. HSE06 then relaxed the best few at the charges that might be stable, with further starts where a carrier might settle on one atom. In the main cell the lowest states' energies add r²SCAN's change from that k-point to a 2×2×2 mesh. Charged cells have Kumagai and Oba's correction (Phys. Rev. B 89, 195205), by our own code, with the static permittivity. Band edges are the perfect crystal's in the same functional, a hybrid's from a coarse mesh plus r²SCAN's change to a fine one, and they aren't shifted to the measured gap. As a check of the size, r²SCAN's lowest structures were relaxed again in the large cell. There is no spin–orbit coupling, dispersion term or vibrational energy. Each run's spin is collinear and fixed. Open shells with no net spin were tried only on dangling bonds in a covalent crystal, or where some moments had turned over by themselves. Holes on separate anions were mostly tried only with parallel spins, so their net spin is undecided.", "known_error": "Against 60 measured levels of pairs, most of them in Si and none a deep one in an oxide, this method's HSE06 missed by 0.09 eV on average and by at most 0.42, so close levels or spins may be in the wrong order, and 14 of the 60 came out metastable or at or beyond a band's edge. Against 18 measured binding energies HSE06 missed by 0.21 eV on average and by at most 0.74, nearly always binding too strongly. Other functionals' values weren't checked against measurements. Levels in wide-gap oxides and nitrides are probably less sure, since they move with the share of exact exchange. The large cell moved about 95% of r²SCAN's levels and bindings by 0.09 eV or less, though it tends to move a layered host's further. Searching 61 defects again, with three times the random moves, found a lower state in HSE06 for 5 of them, by 0.2 to 0.5 eV, and at 7 of 183 stable charges.", "definitions": "The two parts are nearest neighbours of their kinds of site, and an interstitial lies beside its partner or on an atom beside it. A binding energy is the separate parts' energy less the pair's, so it's positive where they attract. At a fixed charge the parts share it in the cheapest way that their counted states allow, which may leave a hole (h⁺) or an electron (e⁻) to the crystal. At a given Fermi level each has its own stable charge, and electrons come and go at that level. A neutral defect is the lowest of its neutral state and its charged ones with their carriers given to the crystal, at the band's edge or self-trapped. Each charge has the lowest sites, shape and spin that were found for it, so a level may join states on unlike sites. Levels are thermodynamic. Stable charges, structures and unlabelled values are HSE06's. A level at or just beyond an edge is of a localised state, and may lie inside the real gap, above all where HSE06's is too narrow. Another functional's values are for the same charges, from its own valence band, and may lie outside its own gap. They're left out where no such state was obtained in it, or its lowest isn't counted. A state isn't counted if a carrier has over 30% of its weight spread on the far half of the atoms, so shallow, hydrogen-like levels are missing, and such a donor or acceptor shows as charged across the gap. Nor is one in which the host breaks down at an extreme charge, by joining its anions with more holes than the parts bring or by further atoms leaving their sites, though most that have a milder charge's shape do count, as do most pairs with v_O at +2. Such states weren't searched in full. A state's energy is its cell's less the perfect cell's, with its electrons exchanged at the valence band's top and no reservoir for its atoms. Its nearest atoms are in Å from its middle. An atom's moment is the spin in its share of the cell, which can be a neighbour's dangling bond's. A small v is a vacancy.", "notes_with_values_in_HSE06_unless_they_name_another_method": [], "band_gap_eV": {"HSE06": 1.14, "r2SCAN": 0.77}, "binding_energies": {"at_fixed_charge": [{"reaction": "Se_Si(+1) + Te_Si(+1) → Se_Si–Te_Si(+2)", "binding_eV": {"HSE06": 1.46, "r2SCAN": 1.25, "r2SCAN_in_the_large_cell": 1.25}}, {"reaction": "Se_Si(0) + Te_Si(+1) → Se_Si–Te_Si(+1)", "binding_eV": {"HSE06": 1.59, "r2SCAN": 1.4, "r2SCAN_in_the_large_cell": 1.42}}, {"reaction": "Se_Si(0) + Te_Si(0) → Se_Si–Te_Si(0)", "binding_eV": {"HSE06": 1.57, "r2SCAN": 1.37, "r2SCAN_in_the_large_cell": 1.43}}], "by_fermi_level_in_HSE06": [{"fermi_level": "the valence band's top", "reaction": "Se_Si(+2) + Te_Si(+2) + 2 e⁻ → Se_Si–Te_Si(+2)", "binding_eV": {"HSE06": 0.18}}, {"fermi_level": "mid-gap", "reaction": "Se_Si(+1) + Te_Si(+2) + e⁻ → Se_Si–Te_Si(+2)", "binding_eV": {"HSE06": 1.29}}, {"fermi_level": "the conduction band's bottom", "reaction": "Se_Si(0) + Te_Si(0) → Se_Si–Te_Si(0)", "binding_eV": {"HSE06": 1.57}}], "between_neutral_defects_in_HSE06": {"binding_eV": {"HSE06": 1.57}, "with_their_carriers_in_the_crystal": []}}, "stable_charges_in_HSE06": [2, 1, 0], "charge_transition_levels": [{"transition": "(+2/+1)", "above_valence_band_eV": {"HSE06": 0.77, "r2SCAN": 0.43, "r2SCAN_in_the_large_cell": 0.41}, "below_conduction_band_in_HSE06_eV": 0.37}, {"transition": "(+1/0)", "above_valence_band_eV": {"HSE06": 1.03, "r2SCAN": 0.7, "r2SCAN_in_the_large_cell": 0.65}, "below_conduction_band_in_HSE06_eV": 0.11}], "parts_alone": {"Se_Si": {"stable_charges_in_HSE06": [2, 1, 0], "charge_transition_levels": [{"transition": "(+2/+1)", "above_valence_band_eV": {"HSE06": 0.54, "r2SCAN": 0.22, "r2SCAN_in_the_large_cell": 0.22}, "below_conduction_band_in_HSE06_eV": 0.61}, {"transition": "(+1/0)", "above_valence_band_eV": {"HSE06": 0.9, "r2SCAN": 0.58, "r2SCAN_in_the_large_cell": 0.57}, "below_conduction_band_in_HSE06_eV": 0.24}]}, "Te_Si": {"stable_charges_in_HSE06": [2, 1, 0], "charge_transition_levels": [{"transition": "(+2/+1)", "above_valence_band_eV": {"HSE06": 0.74, "r2SCAN": 0.4, "r2SCAN_in_the_large_cell": 0.4}, "below_conduction_band_in_HSE06_eV": 0.41}, {"transition": "(+1/0)", "above_valence_band_eV": {"HSE06": 1.01, "r2SCAN": 0.68, "r2SCAN_in_the_large_cell": 0.66}, "below_conduction_band_in_HSE06_eV": 0.13}]}}, "states": [{"method": "HSE06, with r²SCAN's change to the finer mesh in its energy", "charge": 2, "stable_for_fermi_levels_eV": [0.0, 0.77], "net_spin_μB": 0, "structure": "One Se lies between the sites, with 3 Si at 2.40 Å. One Te lies on a 4-fold site of Si, with 3 Si at 2.57 Å. A 4-fold site of Si is empty, 1.01 Å from the Se and 2.34 Å from the Te. Those two atoms are 3.36 Å apart.", "energy_eV": {"HSE06": -11181.62}, "of_which_Kumagai_Oba_correction_eV": 0.564, "nearest_atoms": ["Se -0.84 -0.84 0.84", "Te 1.10 1.10 -1.10", "Si 1.17 -1.76 1.76", "Si -1.76 -1.76 -1.17", "Si -1.76 1.17 1.76", "Si 2.61 -0.32 -2.61", "Si -0.32 2.61 -2.61", "Si 2.61 2.61 0.32", "Si -3.06 -0.27 3.06", "Si -0.27 -3.06 3.06", "Si -3.06 -3.06 0.27"]}, {"method": "HSE06, with r²SCAN's change to the finer mesh in its energy", "charge": 1, "stable_for_fermi_levels_eV": [0.77, 1.03], "net_spin_μB": 1, "structure": "One Se lies 0.91 Å from a 4-fold site of Si, with 3 Si at 2.41 to 2.42 Å. One Te lies on a 4-fold site of Si, with 3 Si at 2.57 Å and 1 Se at 3.29 Å. Those two atoms are 3.29 Å apart. Its largest moments, in μB, are 0.10 on Si, 0.10 on Si and 0.10 on Si.", "energy_eV": {"HSE06": -11180.85}, "of_which_Kumagai_Oba_correction_eV": 0.19, "nearest_atoms": ["Se -0.95 -0.95 0.95", "Te 0.95 0.95 -0.95", "Si -1.94 1.02 1.94", "Si -1.94 -1.94 -1.02", "Si 1.02 -1.94 1.94", "Si 2.45 -0.50 -2.45", "Si 2.45 2.45 0.50", "Si -0.50 2.45 -2.45", "Si -0.43 -3.22 3.22", "Si -3.22 -3.22 0.43", "Si -3.22 -0.43 3.22"]}, {"method": "HSE06, with r²SCAN's change to the finer mesh in its energy", "charge": 0, "stable_for_fermi_levels_eV": [1.03, 1.14], "net_spin_μB": 0, "structure": "One Se lies 0.83 Å from a 4-fold site of Si, with 3 Si at 2.42 to 2.43 Å. One Te lies on a 4-fold site of Si, with 3 Si at 2.56 Å and 1 Se at 3.27 Å. Those two atoms are 3.27 Å apart.", "energy_eV": {"HSE06": -11179.816}, "of_which_Kumagai_Oba_correction_eV": 0, "nearest_atoms": ["Se -0.94 -0.94 0.94", "Te 0.94 0.94 -0.94", "Si -1.98 -1.98 -0.99", "Si -1.98 0.99 1.98", "Si 0.99 -1.98 1.98", "Si 2.41 -0.56 -2.41", "Si 2.41 2.41 0.56", "Si -0.56 2.41 -2.41"]}], "search": {"charges_tried": [-2, -1, 0, 1, 2, 3, 4, 5, 6], "r2SCAN_relaxations_in_the_small_cell": 334, "r2SCAN_relaxations_in_the_main_cell": 17, "HSE06_relaxations": 5}, "host_crystal": {"lattice": "relaxed in r²SCAN", "primitive_cell_Å": ["0.0000 2.7221 -2.7221", "-2.7221 -2.7221 0.0000", "0.0000 2.7221 2.7221"], "atoms_Å": ["Si -2.0415 0.6805 -2.0416", "Si -0.6805 2.0416 2.0416"], "static_permittivity_in_r2SCAN_xx_yy_zz": [11.7, 11.7, 11.7], "supercells": {"small": {"atoms": 64, "nearest_image_Å": 10.9}, "main": {"atoms": 216, "nearest_image_Å": 16.3, "matrix": [[-3, -6, -3], [-3, 0, 3], [-3, 0, -3]], "k_point": [0.23, -0.23, -0.25]}, "large": {"atoms": 512, "nearest_image_Å": 21.8}}}, "run_times": ["search of many r²SCAN relaxations, four at a time, in the small cell, 13 runs (64 atoms): 243 to 953 s each on 16 vCPUs (AMD EPYC).", "r²SCAN relaxation, in the main cell, 18 runs: 70 to 536 s each on 8 vCPUs (AMD EPYC).", "HSE06 band edges, in the primitive cell (2 atoms): 7 s on 32 vCPUs (AMD EPYC).", "r²SCAN band edges, in the primitive cell, 2 runs (2 atoms): 6 to 14 s each on 32 vCPUs (AMD EPYC).", "HSE06 relaxation, in the main cell, 6 runs: 7 to 17 s each on one H100.", "r²SCAN single point, in the main cell on 2×2×2 k-points, 9 runs: 87 to 345 s each on 16 vCPUs (AMD EPYC).", "r²SCAN single point, in the main cell, 4 runs: 61 to 170 s each on 8 vCPUs (AMD EPYC).", "r²SCAN relaxation, in the large cell: 113 s on 32 vCPUs (AMD EPYC).", "r²SCAN relaxation, in the large cell, 3 runs: 9 to 17 s each on one H100."]}